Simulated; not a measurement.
{"formula": "Ca3SiO5", "space_group": "R3m", "property": "quasiparticle band gap", "method": {"name": "G₀W₀ from r²SCAN, without phonons or spin–orbit coupling", "program": "dft", "known_error": "In our tests on 25 oxides such as SnO₂, CaO and LaAlO₃, G₀W₀ from r²SCAN missed 12 measured band gaps by 0.4 eV on average, either way, and lay 0.3 above 13 edges of absorption."}, "notes": ["Those differ slightly, which adds to the error of any difference between the runs, and can by itself fail a check.", "Excitons absorb light below this gap: by some tens of meV in a covalent semiconductor, by up to several tenths of an eV in an oxide, and by 1 to 4 eV where molecular ions or separate groups, such as NO₂⁻ or VO₄³⁻, hold them.", "The DFT code gives the quasiparticle levels, and our own scripts extrapolate them in plane waves and k-points and interpolate them onto a denser mesh of k-points.", "Coordinates of k are in the reciprocal axes of the conventional cell."], "caution": "Some of these results are doubtful; see the notes after them.", "values": {"band_gap_eV": 5.7, "gap_type": "direct, or nearly so", "valence_top_at": "Γ", "conduction_bottom_at": "Γ", "least_direct_gap_eV": 5.7, "numerical_error_eV": 0.1, "quasiparticle_weight_at_valence_top": 0.78, "quasiparticle_weight_at_conduction_bottom": 0.86, "gap_between_the_same_states_in_r²SCAN_eV": 3.82, "gap_between_the_same_states_with_bare_exchange_eV": 12.9}, "structure": {"cell": {"a": 7.118, "c": 25.142}, "sites": [["Ca", "9b", 0.1505, 0.8495, 0], ["Ca", "9b", 0.1663, 0.8337, 0.7769], ["Ca", "9b", 0.1828, 0.8172, 0.5547], ["Si", "3a", 0, 0, 0.2239], ["Si", "3a", 0, 0, 0.4379], ["Si", "3a", 0, 0, 0.6587], ["O", "3a", 0, 0, 0.059], ["O", "3a", 0, 0, 0.1595], ["O", "3a", 0, 0, 0.3721], ["O", "3a", 0, 0, 0.5928], ["O", "3a", 0, 0, 0.8294], ["O", "3a", 0, 0, 0.945], ["O", "9b", 0.1239, 0.8761, 0.6815], ["O", "9b", 0.125, 0.875, 0.4599], ["O", "9b", 0.208, 0.792, 0.9109]], "relaxed_in": "r²SCAN", "starting_structure": "a calculated one from the Materials Project"}, "ground_state": {"method": "r²SCAN", "program": "dft", "energy_above_hull_meV_per_atom": 52, "band_gap_eV": 3.82, "magnetic_order": "none"}, "notes_on_the_results": {"notes": ["Other k-points, in another valley or along a flat band, lie so near an edge in energy that whether the gap is direct is too close to tell. Taken at face value, the valence band is 0.02 eV lower at a point near k = (0.14, 0.14, 0) than at Γ.", "On 16 k-points, with the screening and the empty bands cut off at 100 eV, G₀W₀'s gap is an unconverged 5.08 eV. Extrapolating the mesh, from 8 and 16 points, changes that by −0.01 eV. Extrapolating the basis, by runs with harder PAW files and cutoffs of up to 260 eV on a coarser mesh, and by a remainder that is fitted to higher cutoffs in small cells, changes it by +0.62 eV. The numerical error is about ±0.10 eV, mostly from the basis.", "The remaining notes are on the crystal's structure and ground state.", "Another structure of this formula, one from the Materials Project in space group P-1, lies 36 meV per atom below the crystal."]}, "run_times": {"this_property": ["G₀W₀@r²SCAN quasiparticle energies with their ground state, 2 runs (27 atoms, 931 bands, 100 eV screening cutoff): 32 s (4 k-points) and 62 s (2×2×2 k-mesh) on 4 vCPUs (AMD EPYC).", "G₀W₀@r²SCAN quasiparticle energies with their ground state (27 atoms, 16 k-points, 931 bands, 100 eV screening cutoff): 29 s on 16 vCPUs (AMD EPYC).", "G₀W₀@r²SCAN quasiparticle energies with their ground state, 2 runs (27 atoms, 4 k-points): 87 s (994 bands, 105 eV screening cutoff) and 4.5 min (1,866 bands, 165 eV screening cutoff) on 16 vCPUs (AMD EPYC).", "G₀W₀@r²SCAN quasiparticle energies with their ground state (27 atoms, 4 k-points, 3,597 bands, 260 eV screening cutoff): 8.9 min on 60 vCPUs (Intel Xeon).", "r²SCAN single point with band energies (27 atoms, 25 k-points, bands at 2 k-points): 13 s on 4 vCPUs (AMD EPYC).", "Together these used 11 vCPU-hours."]}}